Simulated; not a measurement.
{"property": "capture of carriers at a defect's level", "host": "wurtzite GaN", "formula": "GaN", "space_group": "P6_3mc", "defect": "Cd on a site of Ga next to Sc on a site of Ga", "symbol": "Cd_Ga–Sc_Ga", "level": "(0/-1)", "series": ["Capture at the levels of Cd_Ga–Sc_Ga in wurtzite GaN", "Capture at the (0/-1) level of Cd_Ga in wurtzite GaN, alone and with a neighbouring defect", "Capture at the (0/-1) level of Sc_Ga in wurtzite GaN, alone and with a neighbouring defect"], "method": "Every value is calculated by DFT, and not measured, in our plane-wave PAW DFT code. Each is under its method's name: the screened hybrid HSE06; DD-r²SCAN, which is r²SCAN with a share of 1/ε∞ = 0.184 of unscreened exact exchange; the middle-range hybrid HISS; or plain r²SCAN, whose gap is too narrow. The cell has 156 sites, on r²SCAN's lattice, with one mean-value k-point and smooth cutoffs centred on 480 eV (HSE06 and HISS) and 510 eV (DD-r²SCAN and r²SCAN). Each charge's start came from a search of many sites, shapes and spins in r²SCAN and HSE06, on an earlier build. HSE06 relaxed those starts. To find two states that a downhill path joins, one charge's structure is then given the other charge and relaxed. Each method relaxed both states at those spins, and followed each along the line through the minima, with closed shells kept unpolarised. Lower electronic states were searched for at both minima's structures, and not at the other points. The points take a looser SCF tolerance than the default, which moved a test's energy by under 0.2 meV. Where the carrier leaves its orbital on the defect, the difference of the two curves is extended as a straight line. Levels have Kumagai and Oba's correction (Phys. Rev. B 89, 195205), and count from that method's own band edges. The ions beyond the cell are added, as a second vibration that a point charge displaces, to the relaxation energies, Huang–Rhys factors, light, barriers and cross-sections. Cross-sections follow Alkauskas, Yan and Van de Walle (Phys. Rev. B 90, 075202), on each method's anharmonic curves. All take HSE06's electron–phonon coupling with the bands within 26 meV of the edge, uncorrected for the cell's charge, and a point charge's Sommerfeld factor at HSE06's harmonic mean mass. That analysis is by our own code. There is no spin–orbit coupling, dispersion term, vibrational entropy or narrowing of the gap by vibrations.", "lab_check": {"result": "This kind missed most of the marks that were set before it was compared with measurements. Only its levels passed. The figures are HSE06's, mostly for Si, Ge and GaN, and no gate oxide or silicon nitride was checked.", "levels": "Passed in HSE06 and DD-r²SCAN, and missed in the other two. 55 of 57 were found, and missed by 0.13 eV on average (10% of the gap), and by up to 0.67. DD-r²SCAN's missed by 0.13, HISS's by 0.18 and r²SCAN's by 0.28. Differences within a host missed by 0.14 eV, which is 90% of their mean size, though those over 0.2 eV had the right sign in 93% of pairs. The only three in oxides (Ga₂O₃ and ZnO) were all about 0.4 eV too shallow (34 to 71% of their depth). HSE06's gaps of GaN and AlN are 8% too narrow, and the other hybrids' 5 to 16% too wide. Oxides' gaps may be further off.", "relaxation_energies": "Missed. 20 were too large by 0.17 eV on average (53% of the measured mean), as an offset and not a factor, and the other hybrids' were larger still. In GaN about 0.07 eV of that comes from how the measured ones are defined. Changes within a host were good to 28%, and those over 0.1 eV had the right sign in 96% of pairs. Ten phonon energies were 37% too low, largely as they leave out the ions beyond the cell.", "light": "Missed. All 16 energies were too low, by 0.45 eV on average (17%; DD-r²SCAN's missed by 12% and HISS's by 11%) and by up to 1.3 in ZnO, though changes over 0.2 eV within a host all had the right sign. Ten widths in GaN were within 11% on average, but their order was unreliable.", "cross_sections": "Missed badly. 30 of 44 got a value. The 16 that release under three times their relaxation energy were off by a median factor of 10, and by up to 10⁵. The other 14 were off by a median factor of about 6,000, and by up to 10¹⁰ or more, nearly all too low, as were all 7 at attractive centres.", "barriers": "Missed. The cross-sections' own had a value for only 11, which missed by 0.02 eV on average, or as much as their size. Of the 16 classical barriers on the curves, 8 were under 0.1 eV, and the rest were 0.12 to 2.3 eV. So a high barrier or a small cross-section here doesn't show that the real capture is slow."}, "known_error": "A random sample, of 69 levels of 25 defects, was repeated in HSE06 in a cell about twice as large, at one k-point. In gaps over 2 eV the levels moved by 0.3% of the gap on average, the relaxation energies by 1.5% of their mean and the barriers by 5% of theirs. In narrower gaps those were 1.3%, 7% and 27%, the last mostly in a few cases. Cross-sections typically moved under twofold, but at worst by over 10⁵ (in Ge). By the later, fuller set of those repeats, about one in nine distances between the minima, and one in seven Huang–Rhys factors, moved by 10% or more. Searching 26 crossings in all coordinates changed their barriers by about 20% of their mean, and lowered 5 by over 0.1 eV. In a small cell, VASP's HSE06 repeated 172 sums of the two relaxation energies to 0.3% of their mean in the wider gaps, and to 0.5% in the narrower. In one more it ended in another electronic state, and was 55% higher. A barrier that rests on an extended curve is rough. Searching 61 defects again, with three times the random moves, found a lower state at 7 of their 183 stable charges (4%).", "definitions": "Q is the mass-weighted distance along the straight line from the higher charge's minimum (x = 0) to the lower's (x = 1). A charge's relaxation energy is its energy at the other's structure above its own minimum. Its phonon energy is from the cell's curvature along Q about that minimum, and its Huang–Rhys factor counts the phonons in its relaxation. A barrier on the curves is the least classical energy at which the two states meet, with the carrier at its band's edge. Tunnelling or a crossing off the line can make a real activation energy far lower, and a repulsive centre's field adds to it. Marcus's is (released − λ)²/4λ, for the mean relaxation energy λ, where the two are within twofold. A capture is inverted if it releases more than the final charge's relaxation energy. Light's energies are vertical ones, between the level and that band's edge. They're given where they lie in the gap and both charges keep the carrier on the defect, and don't show that it glows. A width is at half height, for a Gaussian. It takes one vibration along the line for all those in the cell, and so is narrower than they would give wherever soft and stiff ones both take part. A cross-section is for direct capture by many phonons alone, into one final structure, and is the coefficient over √(3kT/m), with the density-of-states mass. It leaves out capture through excited or hydrogen-like states, other vibrations, Auger capture and light, so a real one can be far larger. The carrier is taken to be in its band, though many oxides trap holes by themselves. A host's atom between the sites, with an empty site beside it, has sometimes just swung aside by about 1 Å, with its bonds whole. A small v is a vacancy.", "band_gap_eV": {"HSE06": 3.21, "DD-r²SCAN": 3.69, "HISS": 4.06, "r²SCAN": 2.36}, "level_above_valence_band_eV": {"HSE06": 0.46, "DD-r²SCAN": 0.71, "HISS": 0.74, "r²SCAN": 0.2}, "distance_between_the_minima_u½Å": {"HSE06": 1.39, "DD-r²SCAN": 1.52, "HISS": 1.83, "r²SCAN": 0.6}, "longest_move_of_an_atom_Å": {"HSE06": 0.07, "DD-r²SCAN": 0.08, "HISS": 0.11, "r²SCAN": 0.03}, "part_of_each_relaxation_energy_from_ions_beyond_the_cell_eV": 0.14, "states": [{"charge": 0, "net_spin_μB": 1, "structure_in_HSE06": "One Cd lies on a 4-fold site of Ga, with 4 N at 2.14 to 2.28 Å. Those two atoms are 3.18 Å apart.", "relaxation_is_a_rough_one_from_an_extended_curve_in": "HSE06 and DD-r²SCAN", "relaxation_energy_eV": {"HSE06": 0.35, "DD-r²SCAN": 0.4, "HISS": 0.53, "r²SCAN": 0.18}, "phonon_energy_meV": {"HSE06": 31, "DD-r²SCAN": 32, "HISS": 32, "r²SCAN": 31}, "Huang_Rhys_factor": {"HSE06": 8.3, "DD-r²SCAN": 9.9, "HISS": 14.0, "r²SCAN": 2.9}}, {"charge": -1, "net_spin_μB": 0, "structure_in_HSE06": "One Cd lies on a 4-fold site of Ga, with 4 N at 2.18 Å. One Sc lies on a 4-fold site of Ga, with 4 N at 2.00 to 2.08 Å. Those two atoms are 3.22 Å apart.", "relaxation_energy_eV": {"HSE06": 0.47, "DD-r²SCAN": 0.53, "HISS": 0.67, "r²SCAN": 0.21}, "phonon_energy_meV": {"HSE06": 38, "DD-r²SCAN": 38, "HISS": 38, "r²SCAN": 39}, "Huang_Rhys_factor": {"HSE06": 10.0, "DD-r²SCAN": 12.0, "HISS": 16.0, "r²SCAN": 3.2}}], "electron_capture": {"reaction": "Cd_Ga–Sc_Ga(0) + e⁻ → Cd_Ga–Sc_Ga(-1)", "centre": "neutral", "energy_released_eV": {"HSE06": 2.76, "DD-r²SCAN": 2.98, "HISS": 3.31, "r²SCAN": 2.17}, "barrier_rests_on_an_extended_curve_in": "r²SCAN", "Marcus's_barrier_eV": {"HSE06": "over 2.5", "DD-r²SCAN": "over 2.5", "HISS": "over 2.5", "r²SCAN": "over 2.5"}, "emitted_light_eV": {"HSE06": 2.29, "DD-r²SCAN": 2.46, "HISS": 2.64, "r²SCAN": 1.96}, "its_width_at_0_K_eV": {"HSE06": 0.39, "DD-r²SCAN": 0.4, "HISS": 0.43, "r²SCAN": 0.3}, "absorbed_light_that_frees_the_carrier_eV": {"HISS": 3.85, "r²SCAN": 2.35}, "doubts_on_the_cross_section": "In HSE06 the capture releases over three times its relaxation energy, where one vibration gives far too little, and other routes usually take over. The coupling along the line is very weak, as it is where symmetry forbids it, so other vibrations, or a band just past the edge, may carry the capture.", "direct_multiphonon_cross_section_at_300_K_cm²": {"HSE06": "under 1e-24", "DD-r²SCAN": "under 1e-24", "HISS": "under 1e-24", "r²SCAN": "under 1e-24"}, "in_HSE06": {"coupling_eV_per_u½Å": 0.0033, "coupling_taken_at": "Cd_Ga–Sc_Ga(0)", "Sommerfeld_factor_at_300_K": 1.0}}, "hole_capture": {"reaction": "Cd_Ga–Sc_Ga(-1) + h⁺ → Cd_Ga–Sc_Ga(0)", "centre": "attractive", "energy_released_eV": {"HSE06": 0.46, "DD-r²SCAN": 0.71, "HISS": 0.74, "r²SCAN": 0.2}, "barrier_rests_on_an_extended_curve_in": "HSE06, DD-r²SCAN, HISS and r²SCAN", "barrier_on_the_curves_eV": {"HSE06": 0.01, "DD-r²SCAN": 0.07, "HISS": 0.03, "r²SCAN": 0.0}, "Marcus's_barrier_eV": {"HSE06": 0.0, "DD-r²SCAN": 0.03, "HISS": 0.01, "r²SCAN": 0.0}, "emitted_light_eV": {"HISS": 0.21}, "absorbed_light_that_frees_the_carrier_eV": {"HSE06": 0.92, "DD-r²SCAN": 1.24, "HISS": 1.42, "r²SCAN": 0.41}, "direct_multiphonon_cross_section_at_300_K_cm²": {"HSE06": 1.9e-14, "DD-r²SCAN": 6.2e-15, "HISS": 1.8e-14, "r²SCAN": 5.5e-15}, "its_range_among_the_hybrids_in_decades": 0.5, "in_HSE06": {"coupling_eV_per_u½Å": 0.014, "coupling_taken_at": "Cd_Ga–Sc_Ga(0)", "Sommerfeld_factor_at_300_K": 12.0, "coefficient_at_300_K_cm³_per_s": 1.9e-07, "cross_section_cm²": {"150 K": 3.6e-14, "450 K": 1.2e-14}, "its_activation_energy_near_300_K_eV": -0.03}}, "agreement_between_methods": {"the_level_lies": {"in the gap's lower half": "HSE06, DD-r²SCAN, HISS and r²SCAN"}, "the_lower_barrier_on_the_curves_is": {"the hole's": "HSE06, DD-r²SCAN, HISS and r²SCAN"}, "the_electron's_capture_is": {"inverted": "HSE06, DD-r²SCAN, HISS and r²SCAN"}, "the_hole's_capture_is": {"inverted": "HSE06, DD-r²SCAN, HISS and r²SCAN"}, "range_of_λ_among_the_hybrids_as_percent_of_its_mean": 39}, "atoms_in_HSE06": {"orbital_that_takes_the_carrier": "By Löwdin's projections at x = 0.5 and one k-point, which can make like atoms differ, it has 44% on N7 (mostly p), 6% on N1 (mostly p), 6% on N5 (mostly p) and 5% on Cd1 (mostly d), and 7% on the half of the atoms that is furthest from the defect.", "bonds_and_near_distances_that_change_most_Å_from_0_to_-1": ["N7–Cd1 2.282 → 2.180", "N7–Ga1 1.950 → 1.897", "Ga3–N7 1.951 → 1.898", "N7–Ga2 1.949 → 1.897", "N1–Cd1 2.138 → 2.179", "N5–Cd1 2.143 → 2.178"], "columns": "atom | place at x = 0, in Å from the defect's middle | move to x = 1, in Å | moments at x = 0 and 1, in μB | Bader charges likewise", "nearest_atoms": ["Cd1 | -0.81 0.47 1.28 | 0.01 -0.01 0.07 | 0.07 0.00 | 1.01 0.99", "Sc1 | 0.81 -0.47 -1.28 | -0.01 0.01 -0.01 | 0.01 0.00 | 1.94 1.94", "N1 | 0.98 -0.57 0.74 | 0.02 -0.01 -0.04 | 0.06 0.00 | -1.66 -1.69", "N2 | 2.50 0.52 -1.91 | 0.00 0.00 -0.01 | 0.00 0.00 | -1.74 -1.74", "N3 | 0.80 -2.42 -1.91 | 0.00 0.00 -0.01 | 0.00 0.00 | -1.74 -1.74", "N4 | -0.91 0.53 -1.87 | -0.01 0.01 -0.03 | 0.01 0.00 | -1.74 -1.75", "N5 | -2.59 -0.56 0.67 | 0.00 0.00 -0.03 | 0.04 0.00 | -1.63 -1.66", "N6 | -0.80 2.52 0.67 | 0.00 0.00 -0.03 | 0.04 0.00 | -1.63 -1.66", "N7 | -0.80 0.46 3.57 | 0.00 0.00 -0.03 | 0.52 0.00 | -1.36 -1.66", "Ga1 | -0.80 2.37 3.97 | 0.00 -0.06 0.01 | 0.01 0.00 | 1.69 1.69", "Ga3 | 0.85 -0.50 3.97 | -0.06 0.03 0.01 | 0.01 0.00 | 1.69 1.69"]}, "curves_in_HSE06": {"columns": "x | Q in u½Å | the cell's energy in eV above its own minimum, of Cd_Ga–Sc_Ga(0) | of Cd_Ga–Sc_Ga(-1). Brackets mark a point that the curve leaves out, as one charge's electrons are changing their state there or before it, and a dash one that wasn't obtained.", "points": ["-3.35 | -4.67 | 2.590 | 5.296", "-2.44 | -3.41 | 1.395 | 3.451", "-1.60 | -2.23 | 0.601 | 2.040", "-0.80 | -1.11 | 0.148 | 1.006", "0.00 | 0.00 | 0.000 | 0.322", "0.25 | 0.35 | 0.014 | 0.183", "0.50 | 0.70 | 0.054 | 0.082", "0.75 | 1.05 | 0.117 | 0.021", "1.00 | 1.39 | (0.183) | 0.000", "1.65 | 2.30 | (0.381) | 0.146", "2.31 | 3.22 | (0.875) | 0.611", "2.96 | 4.13 | (1.689) | 1.412", "3.63 | 5.06 | – | 2.615"]}, "host_crystal": {"primitive_cell_Å": ["3.1839 0.0000 0.0000", "-1.5920 2.7574 0.0000", "0.0000 0.0000 5.1846"], "supercell_matrix": [[3, -1, 1], [-2, -3, 2], [1, -2, -2]], "nearest_image_Å": 12.6, "means_over_directions_in_r²SCAN": {"optical_permittivity": 5.43, "static_permittivity": 9.95, "mean_longitudinal_optical_phonon_meV": 91}, "masses_of_one_band_and_valley_in_HSE06": {"electron": {"density_of_states": 0.2, "harmonic_mean": 0.2}, "hole": {"density_of_states": 1.4, "harmonic_mean": 0.51}}}, "run_times": ["HSE06 relaxation and search for lower electronic states in our DFT code, 3 runs (156 atoms): 22 to 27 s each on one H100.", "HSE06 in our DFT code: both charges' relaxations, the points of both curves, and the searches for lower electronic states (156 atoms): 209 s on one H100.", "HSE06 relaxation of the perfect supercell, and band edges in the primitive cell, in our DFT code (156 atoms): 19 s on one H200.", "HSE06 electron–phonon couplings with the band edges in our DFT code (156 atoms): 128 s on one H100.", "DD-r²SCAN in our DFT code: both charges' relaxations, the points of both curves, and the searches for lower electronic states (156 atoms): 229 s on one H100.", "DD-r²SCAN relaxation of the perfect supercell, and band edges in the primitive cell, in our DFT code (156 atoms): 17 s on one H200.", "HISS in our DFT code: both charges' relaxations, the points of both curves, and the searches for lower electronic states (156 atoms): 267 s on one H100.", "HISS relaxation of the perfect supercell, and band edges in the primitive cell, in our DFT code (156 atoms): 28 s on one H200.", "r²SCAN in our DFT code: both charges' relaxations, the points of both curves, and the searches for lower electronic states (156 atoms): 754 s on 32 vCPUs (AMD EPYC 9755).", "r²SCAN relaxation of the perfect supercell, and band edges in the primitive cell, in our DFT code (156 atoms): 12 s on one H200."]}